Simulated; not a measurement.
{"formula": "Sr5Pd2Ag2", "space_group": "Cmce", "property": "plasma frequency and Fermi velocity", "method": {"name": "r²SCAN", "program": "The DFT code and BoltzTraP2 26.3.1", "known_error": "In our tests on 28 metals, its plasma frequencies missed the measured ones by 13% in the median and were mostly too high, most of all in the magnets Fe and FeSn, at 1.7 and 2.6 times the measured."}, "notes": ["BoltzTraP2 interpolated the bands from 453 irreducible k-points. The sums over the Fermi surface are at 300 K, without spin–orbit coupling. The plasma frequency is Drude's, unscreened. All electrons are taken to have one mean free path λ, which isn't calculated. Correlations that make electrons heavier are left out."], "structure": {"cell": {"a": 16.375, "b": 8.293, "c": 8.278}, "sites": [["Sr", "4a", 0, 0, 0], ["Sr", "16g", 0.1313, 0.1706, 0.333], ["Pd", "8f", 0, 0.1197, 0.6202], ["Ag", "8d", 0.205, 0, 0]], "relaxed_in": "r²SCAN", "starting_structure": "a calculated one from the Alexandria database"}, "values": {"plasma_frequency_eV": 2.44, "rms_fermi_velocity_1e5_m_per_s": 3.54, "resistivity_times_mean_free_path_1e-16_ohm_m2": 32.5, "lowest_plasma_frequency_eV": 2.37, "highest_plasma_frequency_eV": 2.56, "resistivity_times_mean_free_path_along_best_axis_1e-16_ohm_m2": 30.7, "resistivity_times_mean_free_path_along_worst_axis_1e-16_ohm_m2": 34.7}, "ground_state": {"method": "r²SCAN", "program": "dft", "energy_above_hull_meV_per_atom": 45, "magnetic_order": "none"}, "notes_on_the_results": {"notes": ["The plasma frequency is 2.56 eV along a, 2.39 along c and 2.37 along b, with a root mean square of 2.44. On their own k-mesh, these sums have 0.57 states per eV and atom at the Fermi level.", "The resistivity times λ is 30.7 × 10⁻¹⁶ Ω m² along a, 32.4 along c and 34.7 along b, with a harmonic mean of 32.5."]}, "run_times": {"this_property": ["r²SCAN single point with band energies, 7 runs (18 atoms, 90 k-points): from 34 s (bands at 32 k-points) to 2.7 min (bands at 320 k-points) on 16 vCPUs (Intel Xeon), summing to 12 min.", "BoltzTraP2, band interpolation and Boltzmann transport, 4 runs (18 atoms, 8 bands): from 3 s (32 irreducible k-points) to 3 s (453 irreducible k-points) on 4 vCPUs (Intel Xeon), summing to 12 s.", "Together these used 3.3 vCPU-hours."]}}